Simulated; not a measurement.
{"series": "Responses to fields and strains: ZrO2 with n Ce on cation sites, in a cell of 32 formula units, stress-free", "what_changes": "the number n", "about": "These values are gathered from the members' own records, and the series may have further members that aren't given here. A pair of members is compared in the methods that have both. The methods disagree on it if two put it in opposite orders, each by more than any stated margin, and it's otherwise too close to tell if one is within that margin. Signs are counted likewise. A percentage is null where the mean size is within the margin. Agreement between methods doesn't show that they're right.", "quantities": [{"quantity": "the polar phase's mean static permittivity", "methods_and_checks": ["DFT, for one domain at 0 K, from structures that the learned potential PET-MAD proposed. Each functional has its own relaxations. Against measurements, the static permittivity of stress-free cells in r²SCAN+rVV10 had errors of −31 to +145% (8 values) in HfO2 and its alloys and −11 to +27% (6 values) in ZrO2 and its alloys."], "members": [{"member": "n = 0 (Zr32O64)", "r²SCAN+rVV10": 25.0, "r²SCAN": 25.8, "PBEsol": 26.4, "LDA": 24.5, "HSE06": 24.8}, {"member": "n = 1 (Zr31CeO64)", "r²SCAN+rVV10": 25.7, "r²SCAN": 26.5, "PBEsol": 27.1, "LDA": 25.2, "HSE06": 25.4}, {"member": "n = 2 (Zr30Ce2O64)", "r²SCAN+rVV10": 26.3, "r²SCAN": 27.2, "PBEsol": 27.8, "LDA": 26.0, "HSE06": 26.1}, {"member": "n = 3 (Zr29Ce3O64)", "r²SCAN+rVV10": 27.3, "r²SCAN": 28.1, "PBEsol": 28.8, "LDA": 27.0, "HSE06": 27.0}, {"member": "n = 4 (Zr28Ce4O64)", "r²SCAN+rVV10": 27.9, "r²SCAN": 28.8, "PBEsol": 29.5, "LDA": 27.8, "HSE06": 27.7}, {"member": "n = 6 (Zr26Ce6O64)", "r²SCAN+rVV10": 30.8, "r²SCAN": 31.5, "PBEsol": 32.5, "LDA": 32.1, "HSE06": 30.2}, {"member": "n = 8 (Zr24Ce8O64)", "note": "In every method the polar cell lies 29 to 35% of the way from the pure phase to the tetragonal phase, so its piezoelectric constants can be far from an undistorted one's.", "r²SCAN+rVV10": 35.9, "r²SCAN": 35.1, "PBEsol": 41.4, "HSE06": 33.3}, {"member": "n = 12 (Zr20Ce12O64)", "note": "No value in r²SCAN+rVV10. It relaxed to a structure nearer to the tetragonal phase."}], "agreement": {"margin": 0.3, "all methods": {"on_each_member's_sign": {"agree": 7, "disagree": 0}, "on_each_pair's_order": {"agree": 21, "disagree": 0}}, "r²SCAN against r²SCAN+rVV10": {"on_each_member's_sign": {"agree": 7, "disagree": 0}, "on_each_pair's_order": {"agree": 21, "disagree": 0}, "mean_difference": 0.586, "mean_absolute_difference_as_percent_of_the_mean_size": 2.9, "mean_absolute_difference_in_changes_between_members_as_percent_of_their_mean_size": 12.4}, "PBEsol against r²SCAN+rVV10": {"on_each_member's_sign": {"agree": 7, "disagree": 0}, "on_each_pair's_order": {"agree": 21, "disagree": 0}, "mean_difference": 2.09, "mean_absolute_difference_as_percent_of_the_mean_size": 7.3, "mean_absolute_difference_in_changes_between_members_as_percent_of_their_mean_size": 29.2}, "HSE06 against r²SCAN+rVV10": {"on_each_member's_sign": {"agree": 7, "disagree": 0}, "on_each_pair's_order": {"agree": 21, "disagree": 0}, "mean_difference": -0.629, "mean_absolute_difference_as_percent_of_the_mean_size": 2.2, "mean_absolute_difference_in_changes_between_members_as_percent_of_their_mean_size": 18.2}, "LDA against r²SCAN+rVV10": {"on_each_member's_sign": {"agree": 6, "disagree": 0}, "on_each_pair's_order": {"agree": 15, "disagree": 0}, "mean_difference": -0.0667, "mean_absolute_difference_as_percent_of_the_mean_size": 1.8, "mean_absolute_difference_in_changes_between_members_as_percent_of_their_mean_size": 27.9}}}, {"quantity": "the polar phase's e33, in C/m²", "methods_and_checks": ["DFT, for one domain at 0 K, from structures that the learned potential PET-MAD proposed. Each functional has its own relaxations. Signs are for an axis along the polarisation, as counted from the fluorite structure. This quantity wasn't checked against measurements in HfO2 or ZrO2."], "members": [{"member": "n = 0 (Zr32O64)", "r²SCAN+rVV10": -1.66, "r²SCAN": -1.48, "PBEsol": -1.56, "LDA": -1.78, "HSE06": -1.41}, {"member": "n = 1 (Zr31CeO64)", "r²SCAN+rVV10": -1.73, "r²SCAN": -1.54, "PBEsol": -1.62, "LDA": -1.86, "HSE06": -1.45}, {"member": "n = 2 (Zr30Ce2O64)", "r²SCAN+rVV10": -1.78, "r²SCAN": -1.57, "PBEsol": -1.66, "LDA": -1.9, "HSE06": -1.48}, {"member": "n = 3 (Zr29Ce3O64)", "r²SCAN+rVV10": -1.84, "r²SCAN": -1.6, "PBEsol": -1.69, "LDA": -1.92, "HSE06": -1.5}, {"member": "n = 4 (Zr28Ce4O64)", "r²SCAN+rVV10": -1.84, "r²SCAN": -1.59, "PBEsol": -1.67, "LDA": -1.9, "HSE06": -1.49}, {"member": "n = 6 (Zr26Ce6O64)", "r²SCAN+rVV10": -1.64, "r²SCAN": -1.34, "PBEsol": -1.27, "LDA": -1.3, "HSE06": -1.17}, {"member": "n = 8 (Zr24Ce8O64)", "note": "In every method the polar cell lies 29 to 35% of the way from the pure phase to the tetragonal phase, so its piezoelectric constants can be far from an undistorted one's.", "r²SCAN+rVV10": -0.94, "r²SCAN": -0.75, "PBEsol": 0.3, "HSE06": -0.56}, {"member": "n = 12 (Zr20Ce12O64)", "note": "No value in r²SCAN+rVV10. It relaxed to a structure nearer to the tetragonal phase."}], "agreement": {"margin": 0.015, "all methods": {"on_each_member's_sign": {"agree": 6, "disagree": 1}, "on_each_pair's_order": {"agree": 19, "disagree": 0, "too_close_to_tell": 2}}, "r²SCAN against r²SCAN+rVV10": {"on_each_member's_sign": {"agree": 7, "disagree": 0}, "on_each_pair's_order": {"agree": 20, "disagree": 0, "too_close_to_tell": 1}, "mean_difference": 0.223, "mean_absolute_difference_as_percent_of_the_mean_size": 13.6, "mean_absolute_difference_in_changes_between_members_as_percent_of_their_mean_size": 16.5}, "PBEsol against r²SCAN+rVV10": {"on_each_member's_sign": {"agree": 6, "disagree": 1}, "on_each_pair's_order": {"agree": 19, "disagree": 0, "too_close_to_tell": 2}, "mean_difference": 0.323, "mean_absolute_difference_as_percent_of_the_mean_size": 19.8, "mean_absolute_difference_in_changes_between_members_as_percent_of_their_mean_size": 123.9}, "HSE06 against r²SCAN+rVV10": {"on_each_member's_sign": {"agree": 7, "disagree": 0}, "on_each_pair's_order": {"agree": 19, "disagree": 0, "too_close_to_tell": 2}, "mean_difference": 0.339, "mean_absolute_difference_as_percent_of_the_mean_size": 20.7, "mean_absolute_difference_in_changes_between_members_as_percent_of_their_mean_size": 28.3}, "LDA against r²SCAN+rVV10": {"on_each_member's_sign": {"agree": 6, "disagree": 0}, "on_each_pair's_order": {"agree": 13, "disagree": 0, "too_close_to_tell": 2}, "mean_difference": -0.0283, "mean_absolute_difference_as_percent_of_the_mean_size": 8.1, "mean_absolute_difference_in_changes_between_members_as_percent_of_their_mean_size": 161.6}}}, {"quantity": "the polar phase's d33 with its plane clamped, in pm/V", "methods_and_checks": ["DFT, for one domain at 0 K, from structures that the learned potential PET-MAD proposed. Each functional has its own relaxations. Signs are for an axis along the polarisation, as counted from the fluorite structure. This quantity wasn't checked against measurements in HfO2 or ZrO2."], "members": [{"member": "n = 0 (Zr32O64)", "r²SCAN+rVV10": -4.43, "r²SCAN": -3.9, "PBEsol": -4.29, "LDA": -4.76, "HSE06": -3.56}, {"member": "n = 1 (Zr31CeO64)", "r²SCAN+rVV10": -4.69, "r²SCAN": -4.09, "PBEsol": -4.51, "LDA": -5.03, "HSE06": -3.69}, {"member": "n = 2 (Zr30Ce2O64)", "r²SCAN+rVV10": -4.87, "r²SCAN": -4.22, "PBEsol": -4.66, "LDA": -5.19, "HSE06": -3.79}, {"member": "n = 3 (Zr29Ce3O64)", "r²SCAN+rVV10": -5.07, "r²SCAN": -4.34, "PBEsol": -4.75, "LDA": -5.2, "HSE06": -3.87}, {"member": "n = 4 (Zr28Ce4O64)", "r²SCAN+rVV10": -5.04, "r²SCAN": -4.3, "PBEsol": -4.67, "LDA": -5.08, "HSE06": -3.84}, {"member": "n = 6 (Zr26Ce6O64)", "r²SCAN+rVV10": -4.36, "r²SCAN": -3.55, "PBEsol": -3.41, "LDA": -3.29, "HSE06": -2.96}, {"member": "n = 8 (Zr24Ce8O64)", "note": "In every method the polar cell lies 29 to 35% of the way from the pure phase to the tetragonal phase, so its piezoelectric constants can be far from an undistorted one's.", "r²SCAN+rVV10": -2.52, "r²SCAN": -2.02, "PBEsol": 0.74, "HSE06": -1.43}, {"member": "n = 12 (Zr20Ce12O64)", "note": "No value in r²SCAN+rVV10. It relaxed to a structure nearer to the tetragonal phase."}], "agreement": {"margin": 0.05, "all methods": {"on_each_member's_sign": {"agree": 6, "disagree": 1}, "on_each_pair's_order": {"agree": 17, "disagree": 1, "too_close_to_tell": 3}}, "r²SCAN against r²SCAN+rVV10": {"on_each_member's_sign": {"agree": 7, "disagree": 0}, "on_each_pair's_order": {"agree": 20, "disagree": 0, "too_close_to_tell": 1}, "mean_difference": 0.651, "mean_absolute_difference_as_percent_of_the_mean_size": 14.7, "mean_absolute_difference_in_changes_between_members_as_percent_of_their_mean_size": 15.7}, "PBEsol against r²SCAN+rVV10": {"on_each_member's_sign": {"agree": 6, "disagree": 1}, "on_each_pair's_order": {"agree": 19, "disagree": 0, "too_close_to_tell": 2}, "mean_difference": 0.776, "mean_absolute_difference_as_percent_of_the_mean_size": 17.5, "mean_absolute_difference_in_changes_between_members_as_percent_of_their_mean_size": 117.0}, "HSE06 against r²SCAN+rVV10": {"on_each_member's_sign": {"agree": 7, "disagree": 0}, "on_each_pair's_order": {"agree": 19, "disagree": 0, "too_close_to_tell": 2}, "mean_difference": 1.12, "mean_absolute_difference_as_percent_of_the_mean_size": 25.3, "mean_absolute_difference_in_changes_between_members_as_percent_of_their_mean_size": 22.3}, "LDA against r²SCAN+rVV10": {"on_each_member's_sign": {"agree": 6, "disagree": 0}, "on_each_pair's_order": {"agree": 11, "disagree": 1, "too_close_to_tell": 3}, "mean_difference": -0.015, "mean_absolute_difference_as_percent_of_the_mean_size": 7.8, "mean_absolute_difference_in_changes_between_members_as_percent_of_their_mean_size": 145.9}}}, {"quantity": "the tetragonal phase's mean static permittivity", "methods_and_checks": ["DFT, for one domain at 0 K, from structures that the learned potential PET-MAD proposed. Each functional has its own relaxations. Against measurements, the static permittivity of stress-free cells in r²SCAN+rVV10 had errors of −31 to +145% (8 values) in HfO2 and its alloys and −11 to +27% (6 values) in ZrO2 and its alloys."], "members": [{"member": "n = 0 (Zr32O64)", "r²SCAN+rVV10": 48.7, "r²SCAN": 56.8, "PBEsol": 51.5, "LDA": 40.2, "HSE06": 52.3}, {"member": "n = 1 (Zr31CeO64)", "r²SCAN+rVV10": 48.1, "r²SCAN": 56.3, "PBEsol": 50.7, "LDA": 39.7, "HSE06": 52.1}, {"member": "n = 2 (Zr30Ce2O64)", "r²SCAN+rVV10": 47.3, "r²SCAN": 55.5, "PBEsol": 49.5, "LDA": 38.8, "HSE06": 51.6}, {"member": "n = 3 (Zr29Ce3O64)", "r²SCAN+rVV10": 45.2, "r²SCAN": 52.6, "PBEsol": 46.9, "LDA": 37.5, "HSE06": 49.4}, {"member": "n = 4 (Zr28Ce4O64)", "r²SCAN+rVV10": 46.2, "r²SCAN": 54.7, "PBEsol": 47.7, "LDA": 37.5, "HSE06": 51.1}, {"member": "n = 6 (Zr26Ce6O64)", "r²SCAN+rVV10": 45.0, "r²SCAN": 51.7, "PBEsol": 46.4, "LDA": 37.0, "HSE06": 49.7}, {"member": "n = 8 (Zr24Ce8O64)", "r²SCAN+rVV10": 44.3, "r²SCAN": 51.1, "PBEsol": 45.6, "LDA": 37.3, "HSE06": 49.9}, {"member": "n = 12 (Zr20Ce12O64)", "note": "In r²SCAN the tetragonal cell has distorted with the cell's own period, and only 75% of the Hf and Zr that could have eight bonds keep them. That can halve its permittivity. The other methods are in a less distorted form.", "r²SCAN+rVV10": 45.4, "r²SCAN": 46.0, "PBEsol": 44.4, "LDA": 35.8, "HSE06": 45.3}], "agreement": {"margin": 0.4, "all methods": {"on_each_member's_sign": {"agree": 8, "disagree": 0}, "on_each_pair's_order": {"agree": 19, "disagree": 2, "too_close_to_tell": 7}}, "r²SCAN against r²SCAN+rVV10": {"on_each_member's_sign": {"agree": 8, "disagree": 0}, "on_each_pair's_order": {"agree": 24, "disagree": 1, "too_close_to_tell": 3}, "mean_difference": 6.81, "mean_absolute_difference_as_percent_of_the_mean_size": 14.7, "mean_absolute_difference_in_changes_between_members_as_percent_of_their_mean_size": 126.8}, "PBEsol against r²SCAN+rVV10": {"on_each_member's_sign": {"agree": 8, "disagree": 0}, "on_each_pair's_order": {"agree": 24, "disagree": 1, "too_close_to_tell": 3}, "mean_difference": 1.56, "mean_absolute_difference_as_percent_of_the_mean_size": 3.9, "mean_absolute_difference_in_changes_between_members_as_percent_of_their_mean_size": 66.9}, "LDA against r²SCAN+rVV10": {"on_each_member's_sign": {"agree": 8, "disagree": 0}, "on_each_pair's_order": {"agree": 20, "disagree": 1, "too_close_to_tell": 7}, "mean_difference": -8.3, "mean_absolute_difference_as_percent_of_the_mean_size": 17.9, "mean_absolute_difference_in_changes_between_members_as_percent_of_their_mean_size": 46.4}, "HSE06 against r²SCAN+rVV10": {"on_each_member's_sign": {"agree": 8, "disagree": 0}, "on_each_pair's_order": {"agree": 21, "disagree": 2, "too_close_to_tell": 5}, "mean_difference": 3.9, "mean_absolute_difference_as_percent_of_the_mean_size": 8.5, "mean_absolute_difference_in_changes_between_members_as_percent_of_their_mean_size": 91.0}}}, {"quantity": "the monoclinic phase's mean static permittivity", "methods_and_checks": ["DFT, for one domain at 0 K, from structures that the learned potential PET-MAD proposed. Each functional has its own relaxations. Against measurements, the static permittivity of stress-free cells in r²SCAN+rVV10 had errors of −31 to +145% (8 values) in HfO2 and its alloys and −11 to +27% (6 values) in ZrO2 and its alloys."], "members": [{"member": "n = 0 (Zr32O64)", "r²SCAN+rVV10": 19.8, "r²SCAN": 20.1, "PBEsol": 20.6, "LDA": 19.5, "HSE06": 19.2}, {"member": "n = 1 (Zr31CeO64)", "r²SCAN+rVV10": 20.2, "r²SCAN": 20.5, "PBEsol": 21.1, "LDA": 19.9, "HSE06": 19.6}, {"member": "n = 2 (Zr30Ce2O64)", "r²SCAN+rVV10": 20.7, "r²SCAN": 20.9, "PBEsol": 21.5, "LDA": 20.3, "HSE06": 20.0}, {"member": "n = 3 (Zr29Ce3O64)", "r²SCAN+rVV10": 21.1, "r²SCAN": 21.4, "PBEsol": 21.9, "LDA": 20.7, "HSE06": 20.4}, {"member": "n = 4 (Zr28Ce4O64)", "r²SCAN+rVV10": 21.5, "r²SCAN": 21.8, "PBEsol": 22.3, "LDA": 21.0, "HSE06": 20.8}, {"member": "n = 6 (Zr26Ce6O64)", "note": "No value in r²SCAN+rVV10. It distorted past our own limits for counting it as that phase."}, {"member": "n = 8 (Zr24Ce8O64)", "note": "No value in r²SCAN+rVV10. It distorted past our own limits for counting it as that phase."}, {"member": "n = 12 (Zr20Ce12O64)", "note": "No value in r²SCAN+rVV10. It relaxed to a structure nearer to the tetragonal phase."}], "agreement": {"margin": 0.2, "all methods": {"on_each_member's_sign": {"agree": 5, "disagree": 0}, "on_each_pair's_order": {"agree": 10, "disagree": 0}}, "r²SCAN against r²SCAN+rVV10": {"on_each_member's_sign": {"agree": 5, "disagree": 0}, "on_each_pair's_order": {"agree": 10, "disagree": 0}, "mean_difference": 0.28, "mean_absolute_difference_as_percent_of_the_mean_size": 1.4, "mean_absolute_difference_in_changes_between_members_as_percent_of_their_mean_size": 4.7}, "PBEsol against r²SCAN+rVV10": {"on_each_member's_sign": {"agree": 5, "disagree": 0}, "on_each_pair's_order": {"agree": 10, "disagree": 0}, "mean_difference": 0.82, "mean_absolute_difference_as_percent_of_the_mean_size": 4.0, "mean_absolute_difference_in_changes_between_members_as_percent_of_their_mean_size": 4.7}, "LDA against r²SCAN+rVV10": {"on_each_member's_sign": {"agree": 5, "disagree": 0}, "on_each_pair's_order": {"agree": 10, "disagree": 0}, "mean_difference": -0.38, "mean_absolute_difference_as_percent_of_the_mean_size": 1.8, "mean_absolute_difference_in_changes_between_members_as_percent_of_their_mean_size": 11.6}, "HSE06 against r²SCAN+rVV10": {"on_each_member's_sign": {"agree": 5, "disagree": 0}, "on_each_pair's_order": {"agree": 10, "disagree": 0}, "mean_difference": -0.66, "mean_absolute_difference_as_percent_of_the_mean_size": 3.2, "mean_absolute_difference_in_changes_between_members_as_percent_of_their_mean_size": 7.0}}}]}